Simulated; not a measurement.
{"material": "amorphous Ga₀.₈Ba₀.₂O₁.₄ on InAs", "family": "amorphous insulators on silicon, germanium and other cubic channels", "design": {"channel": "InAs", "host": "Ga", "guest": "Ba", "share": 0.2, "nitrogen": 0}, "what": "one periodic stack of amorphous Ga₀.₈Ba₀.₂O₁.₄ and InAs(001), with two interfaces", "formula": "Ba14Ga56In48As40O110", "method": "A stack is periodic, with two abrupt interfaces on InAs(001), and has no native oxide, interlayer, hydrogen or fixed charge. Both of the channel's faces end in In. The insulator has just enough extra anions to take the electrons of the faces' cut bonds. The insulator was melted and quenched between the faces by the learned potential PET-MAD, with every mass set to 25 u, under restraints that keep the channel whole, its back bonds free of anions, the anions apart and the film unpolarised. Then r²SCAN relaxed it for up to about eight steps at one k-point, with the channel's inner planes held, and lined up the two sides by the potentials at their atoms. The insulator's edges are medians over 6 cells of the glass alone, which PET-MAD quenched and r²SCAN relaxed. They are from PBE0 with 1/ε∞ of exact exchange, in one snapshot of PET-MAD's zero-point and 300 K vibrations. The channel's edges are HSE06's at r²SCAN's lattice, with the valence edge raised as spin–orbit coupling raises r²SCAN's. The code is our DFT code, but for the channel's lattice and spin–orbit shift and the glass's ε∞, which are VASP's.", "check_against_measurements": {"summary": "This method failed its check, against internal photoemission from one group on 12 channels and photoemission from seven groups on silicon. Between channels, a change in the insulator's conduction edge over the channel's valence edge was 0.68 eV off (root mean square), where 0.5 was allowed and predicting no change gives 0.70. A change of insulator was 0.69 eV off for electrons, against 0.64, and 0.87 for holes, against 0.92. Without silica, both were about twice as far off as predicting no change. Against internal photoemission, the conduction edges of insulators other than silica lay 0.5 eV too low on silicon, on average, and 0.5 eV too high on germanium. Barriers for holes were 0.7 eV too high on average, and Al₂O₃'s and HfO₂'s on silicon 0.9 to 2.3 eV too high. Nine of the alloy channels weren't compared, SiGe among them. The channel's gap, which the barrier for electrons subtracts, is unchecked, as are the density, the permittivity and the bonds.", "properties": {}}, "caveats": ["The potential feels no long-range field, and it sets where the ions near the interface end up, and so the interface's dipole. Melting eight pairs again in r²SCAN moved their mean barriers by up to 0.7 eV, and the standard errors leave that out.", "A stack has a gap if r²SCAN gives it over 0.3 eV at its one k-point. The others are averaged in, and the mean is unsound if they are the majority.", "By our own rule, a cell is partly crystallised if its cations' strongest Bragg peak is over half a perfect crystal's. Glassy ones have 0.15 to 0.4 of it, and some lie between.", "The hybrid's gaps of these glasses can miss those of real films by about 2 eV either way. Silica's is 9.9 eV against a measured 8.9 (Afanas'ev and Stesmans, 2000)."], "this_stack": {"electron_barrier_ev": 1.906, "hole_barrier_ev": 3.14, "r2scan_gap_at_one_k_point_ev": 1.124}, "mean_of_all_stacks": {"electron_barrier_ev": 1.84, "hole_barrier_ev": 3.207, "percent_with_a_gap": 100.0}, "partly_crystallised": false, "strongest_bragg_peak_of_the_cations": 0.127, "mean_atom_of_the_channel_faces": {"bonds_to_insulator_anions": 2.375, "bonds_to_insulator_cations": 0.25, "bonds_along_the_face": 0.0, "share_with_under_four_bonds": 0.0}, "largest_force_left_ev_angstrom": 0.1, "quench_ps": 14.4, "structure_from_learned_potential": {"lattice_angstrom": [[12.219, 0.0, 0.0], [0.0, 12.219, 0.0], [0.0, 0.0, 34.739]], "sites_fractional": [["In", 0.0313, 0.0297, 0.4293], ["In", 0.245, 0.2743, 0.4552], ["In", 0.0223, 0.5088, 0.4247], ["In", 0.2258, 0.7279, 0.4402], ["In", 0.5192, 0.0016, 0.4428], ["In", 0.731, 0.2118, 0.4369], ["In", 0.4942, 0.4975, 0.4446], ["In", 0.743, 0.7027, 0.4562], ["As", 0.1432, 0.3653, 0.3916], ["As", 0.3701, 0.1303, 0.407], ["As", 0.1357, 0.8736, 0.3911], ["As", 0.3785, 0.6282, 0.3974], ["As", 0.6227, 0.3708, 0.401], ["As", 0.8732, 0.1222, 0.3889], ["As", 0.6357, 0.8607, 0.4014], ["As", 0.8681, 0.6317, 0.3964], ["In", 0.0023, 0.2534, 0.35], ["In", 0.2602, 0.0079, 0.3527], ["In", 0.9987, 0.7542, 0.3511], ["In", 0.2579, 0.5051, 0.3511], ["In", 0.494, 0.2467, 0.3552], ["In", 0.7427, 0.9882, 0.3517], ["In", 0.5039, 0.7556, 0.3536], ["In", 0.7479, 0.4984, 0.3531], ["As", 0.125, 0.125, 0.3078], ["As", 0.375, 0.375, 0.3078], ["As", 0.125, 0.625, 0.3078], ["As", 0.375, 0.875, 0.3078], ["As", 0.625, 0.125, 0.3078], ["As", 0.875, 0.375, 0.3078], ["As", 0.625, 0.625, 0.3078], ["As", 0.875, 0.875, 0.3078], ["In", 0.0, 0.0, 0.2638], ["In", 0.25, 0.25, 0.2638], ["In", 0.0, 0.5, 0.2638], ["In", 0.25, 0.75, 0.2638], ["In", 0.5, 0.0, 0.2638], ["In", 0.75, 0.25, 0.2638], ["In", 0.5, 0.5, 0.2638], ["In", 0.75, 0.75, 0.2638], ["As", 0.125, 0.375, 0.2198], ["As", 0.375, 0.125, 0.2198], ["As", 0.125, 0.875, 0.2198], ["As", 0.375, 0.625, 0.2198], ["As", 0.625, 0.375, 0.2198], ["As", 0.875, 0.125, 0.2198], ["As", 0.625, 0.875, 0.2198], ["As", 0.875, 0.625, 0.2198], ["In", 0.0, 0.25, 0.1759], ["In", 0.25, 0.0, 0.1759], ["In", 0.0, 0.75, 0.1759], ["In", 0.25, 0.5, 0.1759], ["In", 0.5, 0.25, 0.1759], ["In", 0.75, 0.0, 0.1759], ["In", 0.5, 0.75, 0.1759], ["In", 0.75, 0.5, 0.1759], ["As", 0.125, 0.125, 0.1319], ["As", 0.375, 0.375, 0.1319], ["As", 0.125, 0.625, 0.1319], ["As", 0.375, 0.875, 0.1319], ["As", 0.625, 0.125, 0.1319], ["As", 0.875, 0.375, 0.1319], ["As", 0.625, 0.625, 0.1319], ["As", 0.875, 0.875, 0.1319], ["In", 0.9956, 0.0053, 0.0895], ["In", 0.2524, 0.2491, 0.0876], ["In", 0.9974, 0.5055, 0.0875], ["In", 0.2451, 0.7541, 0.0882], ["In", 0.497, 0.0066, 0.089], ["In", 0.7475, 0.2515, 0.0865], ["In", 0.5028, 0.4992, 0.0885], ["In", 0.7563, 0.7421, 0.0866], ["As", 0.1299, 0.3827, 0.0469], ["As", 0.3864, 0.1367, 0.0419], ["As", 0.1242, 0.8931, 0.0448], ["As", 0.3635, 0.6142, 0.0481], ["As", 0.6345, 0.3851, 0.0406], ["As", 0.8773, 0.1256, 0.0419], ["As", 0.6305, 0.8827, 0.0485], ["As", 0.8773, 0.6176, 0.037], ["In", 0.0085, 0.259, 0.0035], ["In", 0.2624, 0.009, 0.0002], ["In", 0.9908, 0.7767, 0.0024], ["In", 0.252, 0.485, 0.9938], ["In", 0.4933, 0.286, 0.9966], ["In", 0.765, 0.9849, 0.0003], ["In", 0.4773, 0.7655, 0.0157], ["In", 0.7744, 0.4656, 0.987], ["Ba", 0.4457, 0.3504, 0.7353], ["Ga", 0.1195, 0.3784, 0.5465], ["O", 0.911, 0.828, 0.7584], ["O", 0.8147, 0.1987, 0.6688], ["O", 0.0933, 0.6359, 0.6054], ["O", 0.3139, 0.6762, 0.4965], ["O", 0.5403, 0.6142, 0.9059], ["Ga", 0.8671, 0.296, 0.5588], ["Ga", 0.8194, 0.3455, 0.6569], ["Ga", 0.8327, 0.9326, 0.7355], ["Ba", 0.7517, 0.4225, 0.8055], ["O", 0.2448, 0.2466, 0.7599], ["O", 0.6985, 0.3803, 0.9371], ["Ga", 0.3204, 0.2428, 0.5656], ["O", 0.8351, 0.3734, 0.6038], ["Ga", 0.2071, 0.6093, 0.7266], ["O", 0.9139, 0.7064, 0.8357], ["Ga", 0.4422, 0.4268, 0.8479], ["Ga", 0.6357, 0.7092, 0.9368], ["O", 0.8721, 0.8672, 0.9727], ["Ga", 0.9514, 0.1322, 0.6823], ["O", 0.7395, 0.2355, 0.8845], ["Ga", 0.3345, 0.6012, 0.7966], ["Ga", 0.3265, 0.8268, 0.5091], ["O", 0.0591, 0.1865, 0.6494], ["O", 0.0951, 0.1768, 0.4611], ["Ga", 0.0398, 0.3739, 0.9282], ["O", 0.3091, 0.8998, 0.5542], ["O", 0.0436, 0.3896, 0.7603], ["O", 0.7179, 0.0044, 0.9436], ["O", 0.1083, 0.4977, 0.9539], ["Ga", 0.0574, 0.5206, 0.7904], ["O", 0.7415, 0.5534, 0.8659], ["Ba", 0.7748, 0.0756, 0.8424], ["Ba", 0.2855, 0.5253, 0.6193], ["Ga", 0.5016, 0.1118, 0.82], ["Ga", 0.895, 0.8991, 0.6638], ["Ga", 0.6489, 0.1587, 0.6634], ["Ba", 0.8951, 0.6066, 0.7042], ["Ga", 0.1721, 0.3553, 0.7337], ["O", 0.5989, 0.8312, 0.6322], ["O", 0.4703, 0.4842, 0.5123], ["O", 0.9687, 0.4853, 0.8306], ["Ga", 0.0792, 0.6259, 0.9291], ["Ga", 0.9911, 0.5327, 0.5954], ["O", 0.9314, 0.24, 0.8156], ["Ga", 0.2356, 0.7522, 0.8653], ["Ga", 0.8326, 0.3187, 0.9151], ["Ga", 0.8019, 0.8899, 0.924], ["O", 0.8042, 0.5986, 0.7706], ["O", 0.9717, 0.915, 0.4668], ["O", 0.1984, 0.847, 0.6399], ["Ga", 0.657, 0.4986, 0.906], ["Ga", 0.2346, 0.1991, 0.6567], ["O", 0.6115, 0.227, 0.7089], ["O", 0.6011, 0.2057, 0.794], ["O", 0.9445, 0.9919, 0.7055], ["O", 0.5455, 0.0314, 0.6835], ["O", 0.3951, 0.2156, 0.6626], ["O", 0.7222, 0.8232, 0.8032], ["O", 0.711, 0.8232, 0.4987], ["O", 0.6122, 0.6019, 0.4747], ["Ga", 0.0606, 0.3373, 0.6486], ["O", 0.0064, 0.2789, 0.5368], ["Ba", 0.1311, 0.0068, 0.5954], ["Ga", 0.9788, 0.7955, 0.8709], ["O", 0.4605, 0.5183, 0.8063], ["Ga", 0.5762, 0.8337, 0.5188], ["O", 0.1645, 0.6251, 0.8847], ["Ba", 0.5813, 0.717, 0.8392], ["O", 0.7314, 0.0274, 0.7589], ["O", 0.7566, 0.8826, 0.6902], ["O", 0.9323, 0.0164, 0.6331], ["O", 0.7816, 0.9265, 0.5783], ["O", 0.8591, 0.5933, 0.607], ["O", 0.2049, 0.525, 0.8123], ["Ga", 0.4077, 0.0615, 0.6658], ["Ga", 0.6871, 0.1817, 0.7508], ["O", 0.6995, 0.7999, 0.9018], ["O", 0.2673, 0.0482, 0.9434], ["Ga", 0.588, 0.5717, 0.5267], ["O", 0.3443, 0.3184, 0.8411], ["Ga", 0.5956, 0.2517, 0.8999], ["Ga", 0.1072, 0.7307, 0.6457], ["Ga", 0.4594, 0.7212, 0.7215], ["O", 0.5545, 0.9418, 0.558], ["Ga", 0.2059, 0.4918, 0.8636], ["O", 0.34, 0.8546, 0.9912], ["O", 0.2328, 0.2925, 0.5251], ["O", 0.2293, 0.1961, 0.6039], ["O", 0.1492, 0.1785, 0.8417], ["O", 0.5632, 0.3929, 0.8769], ["Ga", 0.0717, 0.879, 0.5044], ["O", 0.3229, 0.6172, 0.9605], ["O", 0.5674, 0.8344, 0.7369], ["O", 0.5405, 0.7914, 0.9624], ["O", 0.8058, 0.1619, 0.5646], ["O", 0.3481, 0.4978, 0.8843], ["O", 0.0757, 0.6215, 0.7527], ["Ga", 0.7342, 0.5093, 0.6065], ["O", 0.8526, 0.1958, 0.4779], ["O", 0.1214, 0.8477, 0.8664], ["Ga", 0.6301, 0.9145, 0.7765], ["O", 0.7105, 0.5878, 0.9505], ["O", 0.1161, 0.6072, 0.4622], ["Ga", 0.5913, 0.8855, 0.6843], ["O", 0.2625, 0.0676, 0.6834], ["O", 0.5428, 0.5992, 0.7154], ["Ba", 0.5011, 0.9864, 0.9272], ["O", 0.5635, 0.9723, 0.818], ["O", 0.3953, 0.9738, 0.6217], ["O", 0.6287, 0.1093, 0.4692], ["O", 0.3262, 0.4291, 0.4603], ["O", 0.0856, 0.4069, 0.6014], ["O", 0.0076, 0.9543, 0.5437], ["O", 0.333, 0.683, 0.7503], ["O", 0.3601, 0.0998, 0.8038], ["O", 0.7919, 0.3764, 0.5234], ["Ga", 0.3265, 0.5208, 0.5031], ["O", 0.9531, 0.6775, 0.9067], ["Ga", 0.8385, 0.7318, 0.7898], ["O", 0.12, 0.7446, 0.9601], ["O", 0.6936, 0.0509, 0.6292], ["O", 0.8398, 0.6226, 0.4981], ["O", 0.2093, 0.8684, 0.4791], ["O", 0.2658, 0.4735, 0.7374], ["O", 0.5661, 0.7096, 0.5516], ["O", 0.4218, 0.1383, 0.5526], ["Ga", 0.5831, 0.5287, 0.6716], ["Ga", 0.8246, 0.0602, 0.6009], ["Ga", 0.4135, 0.9974, 0.5675], ["Ga", 0.5402, 0.7106, 0.6049], ["Ga", 0.1078, 0.6113, 0.5154], ["O", 0.8023, 0.2777, 0.753], ["Ga", 0.8786, 0.4833, 0.5049], ["O", 0.5221, 0.2077, 0.9448], ["O", 0.9074, 0.9225, 0.8874], ["O", 0.1871, 0.6366, 0.6767], ["O", 0.6228, 0.609, 0.6291], ["Ba", 0.1714, 0.0393, 0.7471], ["O", 0.6071, 0.2562, 0.6248], ["O", 0.1284, 0.3758, 0.8811], ["Ga", 0.034, 0.2784, 0.8514], ["O", 0.523, 0.1405, 0.872], ["O", 0.4614, 0.8782, 0.4882], ["O", 0.7215, 0.46, 0.663], ["O", 0.394, 0.7081, 0.6123], ["O", 0.111, 0.2611, 0.956], ["Ga", 0.3915, 0.6176, 0.9133], ["O", 0.0733, 0.7451, 0.5299], ["Ba", 0.8164, 0.0089, 0.5053], ["O", 0.2098, 0.5107, 0.5375], ["Ga", 0.3457, 0.8305, 0.6379], ["Ba", 0.881, 0.7552, 0.5568], ["O", 0.0205, 0.1819, 0.7287], ["O", 0.3332, 0.7674, 0.908], ["O", 0.9699, 0.4089, 0.4703], ["O", 0.1901, 0.3362, 0.679], ["O", 0.4294, 0.8228, 0.6834], ["Ba", 0.3068, 0.2549, 0.9177], ["O", 0.6449, 0.4878, 0.5649], ["O", 0.4038, 0.3529, 0.5878], ["O", 0.9642, 0.2409, 0.898], ["Ga", 0.8954, 0.5699, 0.8692], ["Ga", 0.2715, 0.7623, 0.9581], ["Ba", 0.598, 0.2793, 0.5456], ["O", 0.9506, 0.4062, 0.6736], ["O", 0.9152, 0.4515, 0.9062], ["Ga", 0.2712, 0.2172, 0.8122], ["Ga", 0.9832, 0.2596, 0.4821], ["O", 0.3445, 0.7118, 0.8329], ["O", 0.002, 0.5108, 0.5403], ["O", 0.967, 0.7722, 0.66], ["Ga", 0.9485, 0.2658, 0.7635], ["O", 0.8933, 0.3435, 0.9694], ["Ga", 0.474, 0.316, 0.6328], ["Ga", 0.6457, 0.9367, 0.5995], ["O", 0.3643, 0.374, 0.9747], ["O", 0.4662, 0.4373, 0.6642], ["Ba", 0.0928, 0.0485, 0.9019]]}, "structure_after_r2scan": {"lattice_angstrom": [[12.219, 0.0, 0.0], [0.0, 12.219, 0.0], [0.0, 0.0, 34.739]], "sites_fractional": [["In", 0.0256, 0.0291, 0.4286], ["In", 0.2417, 0.2718, 0.4545], ["In", 0.0165, 0.5049, 0.4239], ["In", 0.2195, 0.7243, 0.4401], ["In", 0.5149, 0.9982, 0.442], ["In", 0.7288, 0.2094, 0.4361], ["In", 0.4872, 0.4954, 0.4441], ["In", 0.7364, 0.6991, 0.4553], ["As", 0.1412, 0.364, 0.3912], ["As", 0.3678, 0.1289, 0.4068], ["As", 0.1334, 0.874, 0.3913], ["As", 0.3749, 0.6287, 0.3973], ["As", 0.6207, 0.3709, 0.4014], ["As", 0.8698, 0.1211, 0.3874], ["As", 0.6334, 0.8585, 0.401], ["As", 0.8653, 0.6315, 0.3961], ["In", 0.0007, 0.2524, 0.35], ["In", 0.2589, 0.0066, 0.3528], ["In", 0.9976, 0.7536, 0.3514], ["In", 0.2565, 0.5044, 0.3514], ["In", 0.4936, 0.2461, 0.3556], ["In", 0.7399, 0.9856, 0.3515], ["In", 0.5018, 0.754, 0.3535], ["In", 0.7464, 0.4969, 0.3533], ["As", 0.125, 0.125, 0.3078], ["As", 0.375, 0.375, 0.3078], ["As", 0.125, 0.625, 0.3078], ["As", 0.375, 0.875, 0.3078], ["As", 0.625, 0.125, 0.3078], ["As", 0.875, 0.375, 0.3078], ["As", 0.625, 0.625, 0.3078], ["As", 0.875, 0.875, 0.3078], ["In", 0.0, 0.0, 0.2638], ["In", 0.25, 0.25, 0.2638], ["In", 0.0, 0.5, 0.2638], ["In", 0.25, 0.75, 0.2638], ["In", 0.5, 0.0, 0.2638], ["In", 0.75, 0.25, 0.2638], ["In", 0.5, 0.5, 0.2638], ["In", 0.75, 0.75, 0.2638], ["As", 0.125, 0.375, 0.2198], ["As", 0.375, 0.125, 0.2198], ["As", 0.125, 0.875, 0.2198], ["As", 0.375, 0.625, 0.2198], ["As", 0.625, 0.375, 0.2198], ["As", 0.875, 0.125, 0.2198], ["As", 0.625, 0.875, 0.2198], ["As", 0.875, 0.625, 0.2198], ["In", 0.0, 0.25, 0.1759], ["In", 0.25, 0.0, 0.1759], ["In", 0.0, 0.75, 0.1759], ["In", 0.25, 0.5, 0.1759], ["In", 0.5, 0.25, 0.1759], ["In", 0.75, 0.0, 0.1759], ["In", 0.5, 0.75, 0.1759], ["In", 0.75, 0.5, 0.1759], ["As", 0.125, 0.125, 0.1319], ["As", 0.375, 0.375, 0.1319], ["As", 0.125, 0.625, 0.1319], ["As", 0.375, 0.875, 0.1319], ["As", 0.625, 0.125, 0.1319], ["As", 0.875, 0.375, 0.1319], ["As", 0.625, 0.625, 0.1319], ["As", 0.875, 0.875, 0.1319], ["In", 0.9936, 0.0064, 0.0891], ["In", 0.251, 0.2502, 0.0875], ["In", 0.9948, 0.5076, 0.0871], ["In", 0.2441, 0.7542, 0.0881], ["In", 0.496, 0.0075, 0.0886], ["In", 0.7457, 0.2529, 0.0863], ["In", 0.501, 0.5004, 0.088], ["In", 0.7539, 0.744, 0.0863], ["As", 0.1265, 0.3828, 0.0466], ["As", 0.3841, 0.1374, 0.041], ["As", 0.1206, 0.8922, 0.044], ["As", 0.3585, 0.6125, 0.0472], ["As", 0.6305, 0.3843, 0.0397], ["As", 0.8728, 0.125, 0.0408], ["As", 0.626, 0.8819, 0.047], ["As", 0.8721, 0.6179, 0.0358], ["In", 0.0037, 0.2597, 0.0035], ["In", 0.2581, 0.0089, 0.9999], ["In", 0.9848, 0.7775, 0.0017], ["In", 0.2459, 0.484, 0.9931], ["In", 0.4885, 0.287, 0.9946], ["In", 0.7586, 0.9857, 0.9988], ["In", 0.4714, 0.7647, 0.0148], ["In", 0.7685, 0.4653, 0.9857], ["Ba", 0.4377, 0.3435, 0.7356], ["Ga", 0.1143, 0.3737, 0.5469], ["O", 0.899, 0.8136, 0.7545], ["O", 0.8087, 0.1944, 0.6684], ["O", 0.087, 0.6327, 0.6044], ["O", 0.3096, 0.6734, 0.4955], ["O", 0.5309, 0.6105, 0.9049], ["Ga", 0.8596, 0.2902, 0.5579], ["Ga", 0.8118, 0.3408, 0.6558], ["Ga", 0.8229, 0.9244, 0.7344], ["Ba", 0.7507, 0.4099, 0.808], ["O", 0.2358, 0.243, 0.7609], ["O", 0.6916, 0.3779, 0.9367], ["Ga", 0.3133, 0.2397, 0.5661], ["O", 0.8228, 0.3669, 0.6025], ["Ga", 0.2006, 0.6029, 0.7254], ["O", 0.9047, 0.705, 0.835], ["Ga", 0.4326, 0.4264, 0.848], ["Ga", 0.6266, 0.7063, 0.9355], ["O", 0.8664, 0.8679, 0.9714], ["Ga", 0.9444, 0.1293, 0.6835], ["O", 0.7326, 0.2411, 0.8817], ["Ga", 0.3243, 0.6003, 0.7965], ["Ga", 0.3202, 0.8239, 0.5085], ["O", 0.0494, 0.1795, 0.649], ["O", 0.0921, 0.1767, 0.4597], ["Ga", 0.0312, 0.3752, 0.9287], ["O", 0.302, 0.8974, 0.5533], ["O", 0.0342, 0.3869, 0.7592], ["O", 0.711, 0.0036, 0.9417], ["O", 0.1009, 0.4989, 0.9529], ["Ga", 0.0482, 0.5181, 0.7895], ["O", 0.7332, 0.551, 0.8651], ["Ba", 0.759, 0.0691, 0.8447], ["Ba", 0.2799, 0.5223, 0.6193], ["Ga", 0.4942, 0.1057, 0.8192], ["Ga", 0.888, 0.8945, 0.6632], ["Ga", 0.643, 0.153, 0.6625], ["Ba", 0.8874, 0.6022, 0.7038], ["Ga", 0.1632, 0.3499, 0.7335], ["O", 0.5922, 0.8259, 0.631], ["O", 0.4639, 0.4821, 0.5121], ["O", 0.9624, 0.486, 0.8303], ["Ga", 0.0707, 0.6275, 0.9286], ["Ga", 0.9854, 0.5288, 0.5952], ["O", 0.9272, 0.2377, 0.8157], ["Ga", 0.2258, 0.753, 0.8648], ["Ga", 0.8258, 0.3167, 0.9145], ["Ga", 0.7937, 0.8861, 0.9234], ["O", 0.8011, 0.5867, 0.7705], ["O", 0.9656, 0.9117, 0.465], ["O", 0.1898, 0.8438, 0.6383], ["Ga", 0.6494, 0.4961, 0.9054], ["Ga", 0.2263, 0.1929, 0.6569], ["O", 0.6056, 0.2204, 0.7081], ["O", 0.5912, 0.1994, 0.7923], ["O", 0.9329, 0.9885, 0.7048], ["O", 0.5387, 0.0259, 0.6818], ["O", 0.3868, 0.2104, 0.6623], ["O", 0.7123, 0.8136, 0.8008], ["O", 0.7029, 0.8193, 0.4975], ["O", 0.6035, 0.6009, 0.4733], ["Ga", 0.0531, 0.3305, 0.6479], ["O", 0.0002, 0.2763, 0.5363], ["Ba", 0.1226, 0.0032, 0.5943], ["Ga", 0.9694, 0.7941, 0.8702], ["O", 0.45, 0.5185, 0.8066], ["Ga", 0.5688, 0.8317, 0.5183], ["O", 0.153, 0.6259, 0.8833], ["Ba", 0.5722, 0.7116, 0.8383], ["O", 0.723, 0.0205, 0.7578], ["O", 0.7476, 0.8776, 0.6886], ["O", 0.927, 0.0057, 0.6308], ["O", 0.7718, 0.9218, 0.5761], ["O", 0.8524, 0.5877, 0.6061], ["O", 0.1965, 0.5208, 0.8113], ["Ga", 0.3999, 0.0568, 0.6656], ["Ga", 0.6804, 0.1751, 0.7501], ["O", 0.6906, 0.7979, 0.9005], ["O", 0.2607, 0.0458, 0.9426], ["Ga", 0.5812, 0.5705, 0.5255], ["O", 0.3442, 0.3102, 0.841], ["Ga", 0.5886, 0.2502, 0.8985], ["Ga", 0.0998, 0.727, 0.6451], ["Ga", 0.4515, 0.7183, 0.7206], ["O", 0.5468, 0.9404, 0.5571], ["Ga", 0.1929, 0.4921, 0.8632], ["O", 0.335, 0.8551, 0.9899], ["O", 0.2274, 0.2893, 0.5253], ["O", 0.2205, 0.1938, 0.604], ["O", 0.1444, 0.173, 0.8433], ["O", 0.5544, 0.3913, 0.8764], ["Ga", 0.0636, 0.8749, 0.5032], ["O", 0.3136, 0.6174, 0.9597], ["O", 0.5586, 0.8308, 0.7354], ["O", 0.531, 0.7878, 0.9607], ["O", 0.8013, 0.1552, 0.5633], ["O", 0.3365, 0.4982, 0.883], ["O", 0.0694, 0.6171, 0.7512], ["Ga", 0.7272, 0.5046, 0.6054], ["O", 0.8529, 0.1878, 0.4755], ["O", 0.1109, 0.8478, 0.8652], ["Ga", 0.622, 0.9086, 0.7753], ["O", 0.7039, 0.5865, 0.949], ["O", 0.1111, 0.602, 0.4613], ["Ga", 0.5842, 0.8803, 0.683], ["O", 0.2552, 0.062, 0.6836], ["O", 0.5372, 0.5988, 0.7136], ["Ba", 0.4908, 0.9845, 0.9277], ["O", 0.5536, 0.9652, 0.8165], ["O", 0.3866, 0.9707, 0.6211], ["O", 0.6248, 0.1066, 0.4675], ["O", 0.3211, 0.427, 0.4597], ["O", 0.0788, 0.4023, 0.6011], ["O", 0.9994, 0.9502, 0.5423], ["O", 0.3264, 0.6761, 0.7489], ["O", 0.3519, 0.0948, 0.8033], ["O", 0.7854, 0.3661, 0.521], ["Ga", 0.3201, 0.5187, 0.5029], ["O", 0.9437, 0.6767, 0.9061], ["Ga", 0.8298, 0.7225, 0.7887], ["O", 0.1127, 0.748, 0.9584], ["O", 0.6903, 0.0457, 0.6286], ["O", 0.8316, 0.6159, 0.4965], ["O", 0.2023, 0.865, 0.4788], ["O", 0.2581, 0.4667, 0.7355], ["O", 0.5589, 0.7074, 0.5507], ["O", 0.413, 0.1354, 0.552], ["Ga", 0.5767, 0.5236, 0.6709], ["Ga", 0.8198, 0.0525, 0.5993], ["Ga", 0.4061, 0.9948, 0.5672], ["Ga", 0.5314, 0.7067, 0.604], ["Ga", 0.0975, 0.6053, 0.5146], ["O", 0.7966, 0.2695, 0.7529], ["Ga", 0.8703, 0.4772, 0.5045], ["O", 0.5122, 0.2075, 0.9424], ["O", 0.8966, 0.9206, 0.886], ["O", 0.1827, 0.6343, 0.6757], ["O", 0.6109, 0.6001, 0.6268], ["Ba", 0.1708, 0.0365, 0.7488], ["O", 0.5987, 0.2492, 0.624], ["O", 0.1197, 0.3733, 0.8807], ["Ga", 0.028, 0.2708, 0.8526], ["O", 0.5295, 0.1307, 0.8705], ["O", 0.4549, 0.875, 0.487], ["O", 0.7146, 0.4559, 0.6622], ["O", 0.385, 0.7057, 0.6107], ["O", 0.1043, 0.2615, 0.9553], ["Ga", 0.3825, 0.6155, 0.913], ["O", 0.0605, 0.7398, 0.5275], ["Ba", 0.8095, 0.0044, 0.5042], ["O", 0.2014, 0.5068, 0.5362], ["Ga", 0.3368, 0.8273, 0.6368], ["Ba", 0.8702, 0.7485, 0.5563], ["O", 0.016, 0.1768, 0.7291], ["O", 0.3247, 0.7655, 0.9068], ["O", 0.9625, 0.4052, 0.4692], ["O", 0.1807, 0.3287, 0.679], ["O", 0.4217, 0.8179, 0.6819], ["Ba", 0.2964, 0.2534, 0.9177], ["O", 0.6445, 0.4861, 0.562], ["O", 0.398, 0.3495, 0.588], ["O", 0.9546, 0.2345, 0.8981], ["Ga", 0.887, 0.5693, 0.8686], ["Ga", 0.2646, 0.7629, 0.9575], ["Ba", 0.5903, 0.2782, 0.5454], ["O", 0.9432, 0.4025, 0.6716], ["O", 0.907, 0.4489, 0.9047], ["Ga", 0.2641, 0.2133, 0.8132], ["Ga", 0.9798, 0.2569, 0.4817], ["O", 0.3306, 0.7155, 0.8304], ["O", 0.9926, 0.5068, 0.5399], ["O", 0.9599, 0.7672, 0.6595], ["Ga", 0.943, 0.2609, 0.7637], ["O", 0.8899, 0.3444, 0.9682], ["Ga", 0.467, 0.3109, 0.6331], ["Ga", 0.6383, 0.9336, 0.5988], ["O", 0.3593, 0.3756, 0.9728], ["O", 0.4601, 0.4312, 0.6648], ["Ba", 0.0793, 0.0443, 0.905]]}, "definitions": "The barrier for holes is the channel's valence edge less the insulator's, and that for electrons is the insulator's conduction edge less the channel's. By our own rule, the glass's valence edge passes over one filled level for every 20 anions, which in oxides usually puts it 0.2 to 0.7 eV under the highest, and with nitrogen can put it further. Its conduction edge passes over up to as many empty levels that are spread over fewer than ten atoms.", "run_times": ["r²SCAN and HSE06 on the channel's crystal in our DFT code (8 atoms): 52 s on 16 vCPUs (AMD EPYC).", "melt, quench and vibrations of the glass with PET-MAD, 6 runs (120 atoms): 3,152 to 3,788 s each on 4 vCPUs (AMD EPYC).", "r²SCAN relaxation of the glass in our DFT code, 6 runs (120 atoms): 149 to 359 s each on 16 vCPUs (AMD EPYC, Intel Xeon).", "levels of the glass in our DFT code, once with HSE06 and twice with dielectric-dependent PBE0, 6 runs (120 atoms): 638 to 906 s each on 16 vCPUs (AMD EPYC, Intel Xeon).", "melt and quench of the insulator on the channel with PET-MAD, 10 runs (268 atoms): 581 to 1,419 s each on 16 vCPUs (AMD EPYC, Intel Xeon).", "r²SCAN relaxation of the stack in our DFT code, 10 runs (268 atoms): 473 to 859 s each on 16 vCPUs (Intel Xeon)."]}